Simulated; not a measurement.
{"title": "Re dissolved in IrO₂", "series": ["Guests in IrO₂, between the sites", "Guests in IrO₂, on the Ir site", "Re in conducting borides, oxides and phosphides, between the sites", "Re in conducting borides, oxides and phosphides, on a metal's site"], "method": "Plane-wave PAW DFT in our DFT code, in a neutral periodic cell of the ideal crystal, of fixed size, at 0 K, with no zero-point energy or spin–orbit coupling. The learned potentials PET-MAD-S 1.6 and PET-OMat-S 1.0 proposed starting structures, and give none of the values. r²SCAN relaxed them with quicker settings: a 2×2×2 k-mesh, a smearing of 0.2 eV, coarser grids, larger cores for a host's late metals, and plane waves that fade out around 390 eV. r²SCAN's energies are single points at those structures, on a 5×5×5 mesh (interpolated from a coarser one) with that cutoff at 570 eV and a search for lower electronic and magnetic states, and are extrapolated from a smearing of 0.1 eV to none. PBEsol, RPBE and optB86b-vdW gave single points on the coarse mesh, with spin only where r²SCAN has moments and with those structures stretched to each one's own lattice, and take r²SCAN's correction for the mesh.", "definitions": "A solution energy is that of putting one guest atom in the crystal, and is positive where that costs energy. The guest comes from hexagonal close-packed Re. A removed host atom goes to a reservoir at either of two limits. Each is where the host meets that pure element (face-centred cubic Ir; O₂ gas) or, if that comes first, where the other element's vacancies cost nothing. Each method has its own limits, which are named as in r²SCAN. These are outer bounds, which ignore antisites, the host's other compounds and any that the guest would form. A relaxation volume is by how much the defect would swell the crystal at a fixed shape (which the bulk modulus also assumes), from the cell's pressure. The strain energy is roughly what that swelling would take off the solution energy, and hasn't been taken off. A route's highest saddle includes the making of any vacancy, and so is its activation energy in equilibrium, along its easiest direction. Routes and sites that aren't listed aren't compared, and may be lower.", "known_errors": "These solution energies haven't been checked against measurements. Interstitials' barriers in compounds haven't been checked against measurements. In compounds, activation energies were on average 51% off the measured ones, and 9 of 10 were too high. That misses our mark for the values. In tests, a final mesh 1.6 times as dense moved 9 solution energies by 0.03 eV on average (0.9% of their size, and 0.06 eV at most). Cells of twice the size moved 15 solution energies by 0.05 eV on average (1.4% of their size, and 0.19 eV at most). VASP in our DFT code's place moved 9 solution energies by 0.01 eV on average (0.3% of their size, and 0.03 eV at most).", "host": {"name": "IrO₂", "structure": "rutile", "space_group": "P4_2/mnm (136)", "r²SCAN lattice constants, Å": [4.488, 4.488, 3.161], "r²SCAN bulk modulus, GPa": 305, "supercell": "144 sites, at least 12.69 Å from their images", "formation energy, eV per atom": {"r²SCAN": -0.95, "PBEsol": -0.88, "RPBE": -0.61, "optB86b-vdW": -0.95}, "r²SCAN mean Bader charges, e": {"Ir": 1.86, "O": -0.93}, "r²SCAN chemical potentials, in eV from the pure elements'": {"Ir-rich": {"Ir": 0.0, "O": -1.43}, "O-rich": {"Ir": -2.86, "O": 0.0}}}, "sites": {"on the Ir site": {"solution energy, eV": {"against pure Ir": {"r²SCAN": -1.98, "PBEsol": -1.62, "RPBE": -1.75, "optB86b-vdW": -1.74}, "Ir-rich": {"r²SCAN": -1.98, "PBEsol": -1.62, "RPBE": -1.75, "optB86b-vdW": -1.74}, "O-rich": {"r²SCAN": -4.83, "PBEsol": -4.28, "RPBE": -3.58, "optB86b-vdW": -4.57}}, "agreement": "r²SCAN, PBEsol, RPBE and optB86b-vdW put its value against pure Ir from -1.98 to -1.62 eV, a spread of 18% of r²SCAN's value.", "in r²SCAN": {"guest's nearest atoms' distances, Å": {"O": [1.93, 1.93, 1.96, 1.96, 1.96, 1.96]}, "guest's Bader charge, e": 2.61, "guest's Bader volume, Å³": 10.3, "guest's moment, μB": 1.08, "relaxation volume, Å³": 1.4, "those distances in the perfect crystal, Å": {"O": [1.96, 1.96, 1.99, 1.99, 1.99, 1.99]}, "guest's distance from the site, Å": 0.0, "largest move of a host atom, Å": 0.04, "strain energy of the fixed cell, eV": 0.0, "atoms around the guest (x y z from it, Å)": "O -1.37 -1.36 0.00; O 1.37 1.36 0.00; O -0.86 0.86 -1.54; O 0.86 -0.86 -1.54; O 0.85 -0.86 1.54; O -0.86 0.86 1.54; Ir 0.00 0.00 -3.16; Ir 0.00 0.00 3.16; O 3.11 -1.39 0.00; O -3.11 1.39 0.00; O 1.40 -3.12 0.00; O -1.40 3.12 0.00"}}, "added, as an interstitial": {"solution energy, eV": {"r²SCAN": 4.12, "PBEsol": 4.48, "RPBE": 4.25, "optB86b-vdW": 4.21}, "agreement": "r²SCAN, PBEsol, RPBE and optB86b-vdW put it from 4.12 to 4.48 eV, a spread of 9% of r²SCAN's value.", "in r²SCAN": {"form": "The guest is on a site of Ir, 0.11 Å from its centre. An atom of Ir (2.4 Å from the guest) lies off the sites, 2.02 Å from an atom of O.", "guest's nearest atoms' distances, Å": {"O": [1.88, 1.92, 1.97, 2.0, 2.1, 2.14], "Ir": [2.41]}, "guest's Bader charge, e": 2.33, "guest's Bader volume, Å³": 10.5, "guest's moment, μB": 0.74, "relaxation volume, Å³": 15.7, "atoms around the guest (x y z from it, Å)": "O 1.30 1.36 0.05; O 0.78 -0.88 -1.52; O 0.78 -0.87 1.59; O -0.90 0.86 -1.56; O -1.35 -1.61 -0.05; O -0.77 0.99 1.73; Ir -2.27 -0.01 0.81; Ir -0.10 -0.04 -3.15; Ir -0.04 -0.03 3.26; O 3.01 -1.43 0.05; O 1.30 -3.16 0.04; O -1.50 3.11 0.05; Ir 2.17 2.21 -1.55", "strain energy of the fixed cell, eV": 0.15}}}, "compared": {"Ir-rich": {"lowest of these sites": {"r²SCAN": "Ir site", "PBEsol": "Ir site", "RPBE": "Ir site", "optB86b-vdW": "Ir site"}, "each route's highest saddle over the guest on its lowest site, eV": {"as an interstitial": {"r²SCAN": 6.71, "PBEsol": 6.82, "RPBE": 6.68, "optB86b-vdW": 6.7}, "by Ir vacancies": {"r²SCAN": 8.1, "PBEsol": 7.06, "RPBE": 5.77, "optB86b-vdW": 7.05}}, "lowest of these routes": {"r²SCAN": "as an interstitial", "PBEsol": "as an interstitial", "RPBE": "by Ir vacancies", "optB86b-vdW": "as an interstitial"}}, "O-rich": {"lowest of these sites": {"r²SCAN": "Ir site", "PBEsol": "Ir site", "RPBE": "Ir site", "optB86b-vdW": "Ir site"}, "each route's highest saddle over the guest on its lowest site, or in a pair with a vacancy where that lies lower, eV": {"as an interstitial": {"r²SCAN": 10.16, "PBEsol": 10.75, "RPBE": 9.7, "optB86b-vdW": 10.85}, "by Ir vacancies": {"r²SCAN": 5.83, "PBEsol": 5.68, "RPBE": 5.13, "optB86b-vdW": 5.52}}, "such a pair's depth under the lowest site, with its vacancy paid for and with no clusters, eV": {"on Ir sites": {"r²SCAN": 0.59, "PBEsol": 1.27, "RPBE": 1.19, "optB86b-vdW": 1.31}}, "lowest of these routes": {"r²SCAN": "by Ir vacancies", "PBEsol": "by Ir vacancies", "RPBE": "by Ir vacancies", "optB86b-vdW": "by Ir vacancies"}}}, "run_times": ["r²SCAN relaxation of the perfect supercell, in our DFT code (144 atoms): 59 s on 16 vCPUs (AMD EPYC).", "r²SCAN single points at the full cutoff, on the fine mesh with a search for lower electronic states, and on the coarse mesh, in our DFT code (144 atoms): 539 s on 32 vCPUs (AMD EPYC).", "single points in PBEsol, RPBE, optB86b-vdW, in our DFT code (144 atoms): 159 s on 8 vCPUs (AMD EPYC).", "relaxations of a reference crystal or molecule in each functional, in our DFT code, 8 runs (1 to 6 atoms): 8 to 46 s each on 8 vCPUs (AMD EPYC).", "a search for single sites' forms with the learned potential PET-MAD-S 1.6, which only proposes structures (144 atoms): 151 s on 4 vCPUs (AMD EPYC).", "r²SCAN relaxations of one site, in our DFT code (144 atoms): 399 s on 8 vCPUs (AMD EPYC 9755).", "r²SCAN single points at the full cutoff, on the fine mesh with a search for lower electronic states, and on the coarse mesh, in our DFT code, 5 runs (144 to 145 atoms): 47 to 82 s each on one H100.", "single points in PBEsol, RPBE, optB86b-vdW, in our DFT code, 2 runs (144 to 145 atoms): 48 to 162 s each on one H100.", "a search for forms and paths with the learned potential PET-MAD-S 1.6, which only proposes structures (145 atoms): 1,796 s on 8 vCPUs (AMD EPYC).", "a stretch of the search for the lowest path, which is many r²SCAN relaxations and elastic bands, in our DFT code (145 atoms): 504 s on one H100."]}